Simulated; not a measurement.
{"formula": "HgGaAlTe4", "space_group": "I-4", "property": "Bader charges", "method": {"name": "r²SCAN+rVV10, with Bader's analysis of the density", "program": "our DFT code", "known_error": "In our tests on over 100 crystals, our DFT code's and VASP's mean charges of an element differed by 0.01 e in the median, and by about 0.3 e at most, in perchlorates, where our DFT code's match a calculation with all the electrons."}, "notes": ["A Bader charge is not an oxidation state: in a salt it's usually smaller, and in an alloy it also counts how the atoms share the space.", "Our own script averages the atoms' charges, and gives any maximum of the density on a bond between two like atoms of a non-metal or metalloid to those atoms.", "The values leave out spin–orbit coupling.", "The remaining notes are on the crystal's structure and ground state.", "The gap in r²SCAN+rVV10 is typically 20 to 30% too narrow, by our tests.", "With spin–orbit coupling a gap in r²SCAN+rVV10 is usually too narrow, so it needn't be nearer the real one than the gap without."], "structure": {"cell": {"a": 6.158, "c": 11.827}, "sites": [["Hg", "2a", 0, 0, 0], ["Ga", "2c", 0, 0.5, 0.25], ["Al", "2b", 0, 0, 0.5], ["Te", "8g", 0.2237, 0.2477, 0.6384]], "relaxed_in": "r²SCAN+rVV10", "starting_structure": "a calculated one from the Open Quantum Materials Database"}, "values": {"mean_charges_e": {"Hg": 0.15, "Ga": 0.7, "Al": 1.98, "Te": -0.71}, "mean_basin_volumes_Å3": {"Hg": 28.7, "Ga": 18.1, "Al": 8.6, "Te": 42.2}}, "ground_state": {"method": "r²SCAN+rVV10", "program": "our DFT code", "energy_above_hull_meV_per_atom": 2, "magnetic_order": "none"}, "run_times": {"this_property": ["Our DFT code, r²SCAN+rVV10 single point with Bader charges (7 atoms, 200 k-points): 39 s on 4 vCPUs (Intel Xeon)."]}}